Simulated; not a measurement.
{"formula": "K2CuAs", "space_group": "Cmcm", "property": "barrier to an ion's migration", "of": {"ion": "Cu", "charge": 1, "mechanism": "vacancy", "path": "the easiest that leads in all three directions"}, "method": {"name": "r²SCAN+rVV10 in a supercell, on paths from nudged elastic bands in the learned potential PET-MAD", "program": "The DFT code, with UPET 0.3.1 and ASE 3.30 for the paths", "known_error": ""}, "notes": ["The barrier is the least energy, above the lowest form of one isolated vacancy, at which the hops that were found join into one network in three directions. The energy to make the vacancy, its binding to other defects, and zero-point motion are left out.", "The supercell has 64 atoms and repeats every 12.5 Å, with the crystal's lattice held. The vacancy is made by removing Cu⁺, against a uniform background charge, so no polaron goes with it.", "The potential's own figures and the size corrections come from structures that the learned potential PET-MAD relaxed and DFT didn't. The potential was trained on r²SCAN, and has no notion of charge.", "Each energy has its own size correction, for the strain between the defect and its periodic copies, which the potential finds in a cell of 320 atoms. By a sum over point charges, the charge's interaction with its copies makes the barrier too high by about 0.4 eV divided by the static permittivity, which wasn't calculated.", "The search follows a limited number of forms and hops, and can miss a lower path.", "Fixed settings of the search for hops, unless a run says otherwise: BFGS relaxes the defect's forms to 0.015 eV/Å or for 150 steps, whichever comes first. Each hop is first relaxed halfway along, in up to 5 of the roomiest ways past the atoms in between. Only hops that may bear on a barrier, and a few more, get a band, by one of those ways. Another way gets one only if its middle lies below that band's top, so a lower way can be missed. A band starts with 5 to 9 images between its ends, and has springs of 1 eV/Å² and the improved tangent. FIRE moves it to 0.3 eV/Å or for 25 steps, and then, with its top image climbing and looser limits for the others, to 0.04 eV/Å or for 80 steps. A band that passes a resting place is split there. A top image that hasn't settled is then moved on its own, by BFGS. A hop is given up if its ends relax to other places, if over 0.12 eV/Å is left on its top image, or if an atom jumps over 2.2 Å between images. In a larger cell BFGS relaxes each form and saddle to 0.01 eV/Å or for 110 steps, with a saddle kept from moving along its unstable mode, or along its band if none is found. It counts as lost there if its fastest atom's distance to one of its 4 nearest neighbours changes by over 0.3 Å. Any band still running 120 minutes into the search is stopped, and so is any relaxation at 180 minutes.", "Fixed settings of the denser bands in PET-MAD: up to 12 hops that still have no saddle, and may decide the easiest path or the barrier that was asked for, get such bands from two starts, and keep the lower. Those have 7 to 35 images between their ends, whatever number the run has set, and springs of 5 eV/Å². FIRE moves them whole for up to 250 steps, and only then do their top images climb, by BFGS. They are given up 220 minutes into the search, and in this potential the search's other two limits on time are 180 minutes longer than usual.", "Fixed settings of DFT's correction of a hop: it takes up to 10 quasi-Newton steps, which start from the potential's force constants and move no atom over 0.2 Å. They end once the next is predicted to change the energy by under 0.02 eV, or 0.06 after the last that is allowed, and that change is added. A saddle whose first forces reach 0.15 eV/Å (rms) is also tested by a step off it, if any step is left.", "The remaining notes are on the crystal's structure and ground state.", "The gap in r²SCAN+rVV10 is typically 20 to 30% too narrow, by our tests."], "caution": "Some of these results are doubtful; see the notes after them.", "values": {"barrier_in_all_three_directions_eV": 2.76, "hops_calculated_in_DFT": [{"between": "two Cu sites", "length_Å": 6.24, "direction": "along ⟨110⟩", "saddle_above_the_lowest_form_eV": 2.76}], "neighbours_of_the_moving_ion": {"at_the_limiting_saddle": "2 As at 2.38 to 2.57 Å and 3 K at 2.75 to 3.18 Å", "nearest_other_atom_there": "As at 3.54 Å", "nearest_As_when_it_is_on_its_lattice_site": "2 at 2.32 Å"}, "size_correction_in_the_barrier_eV": 0.09, "by_the_learned_potential_alone": {"barrier_in_all_three_directions_eV": 2.57, "energies_along_the_limiting_hop_without_size_correction_eV": [0.01, 0.14, 0.31, 0.76, 1.98, 2.48, 2.34, 2.46, 1.08, 0.2, 0.01], "limiting_hop_bows_by_Å": 0.4}}, "structure": {"cell": {"a": 9.944, "b": 7.527, "c": 5.786}, "sites": [["K", "8g", 0.169, 0.3544, 0.25], ["Cu", "4a", 0, 0, 0], ["As", "4c", 0, 0.7589, 0.25]], "relaxed_in": "r²SCAN+rVV10", "starting_structure": "a calculated one from the Materials Project"}, "ground_state": {"method": "r²SCAN+rVV10", "program": "dft", "energy_above_hull_meV_per_atom": 0, "magnetic_order": "none"}, "notes_on_the_results": {"notes": ["For the vacancy, DFT's energy is that of a structure which the potential relaxed and DFT didn't, since DFT's forces on it were already small. The path also needs 1 other kind of hop, with a lower saddle, which this calculation left to the potential. The search tries no hop longer than 6.3 Å, and the 2.76 eV hop is nearly that long, so it may have missed a lower path.", "In the potential, and before any correction for the cell's size, the limiting hop has a resting place on the way, 0.14 eV below the saddle.", "On the potential's vacancy and saddle, r²SCAN+rVV10 found forces of 0.05 eV/Å (rms). Relaxing the saddle in r²SCAN+rVV10 moved atoms by up to 0.12 Å. That took 1 step for the saddle.", "Of 2 candidate hops, the potential has a finished band for each. With no correction for the cell's size, it has the limiting hop's top at 2.48 eV. The lowest hop that this calculation left to the potential is one of 2.89 Å along c, with its top at 1.17 eV.", "The easiest path, which crosses the crystal along c, takes 1.28 eV, by a calculation that rests partly on structures which only the potential relaxed.", "To the potential this lattice is squeezed, with a mean pressure of 0.6 GPa, which can shift its own values.", "In the supercell the potential has 1.17 eV for the saddle that limits its own easiest path, and on the same structures, with no atom moved, a second potential, PET-OMat, has 1.15 eV."]}, "run_times": {"this_property": ["The learned potential PET-MAD, relaxations and nudged elastic bands for a vacancy's hops, then single points of the smaller cell in PET-OMat (63 atoms, at least 2 paths, minima and saddles relaxed again with 319 atoms): 11 min on 16 vCPUs (AMD EPYC).", "The learned potential PET-MAD, finite-difference Hessian to precondition DFT's steps, 2 runs (63 atoms): 45 to 56 s each on 4 vCPUs (AMD EPYC).", "r²SCAN+rVV10 single point, 3 runs (63 atoms, 1 k-point, charged cell): 43 to 47 s each on 4 vCPUs (AMD EPYC), summing to 2.2 min.", "Together these used 3.2 vCPU-hours."]}}